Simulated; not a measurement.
{"formula": "TlBa2SbO6", "space_group": "Fm-3m", "property": "elastic stiffness", "method": {"name": "r²SCAN, from the stresses under strains of about 1% with the atoms relaxed, at 0 K", "program": "dft", "known_error": "In our tests of r²SCAN on semiconductors and insulators without moments, the bulk modulus was typically 6% from the measured one (167 crystals), and the shear modulus 4%, mostly too high (57)."}, "notes": ["The constants are the independent ones, in Voigt's notation.", "The first three moduli are a polycrystal's, as Hill's means of Reuss's and Voigt's bounds, and they give the sound speeds and the Debye temperature. The hydrostatic bulk modulus is a single crystal's, in the limit of zero pressure. The minimum conductivity is Cahill's estimate of what vibrations alone would carry in the same solid fully disordered, at high temperature, and isn't the crystal's.", "An elastically stable crystal can still have unstable vibrations.", "The values leave out spin–orbit coupling."], "caution": "The crystal's structure or ground state is in some doubt; see the notes after the results.", "structure": {"cell": {"a": 8.42}, "sites": [["Tl", "4a", 0, 0, 0], ["Ba", "8c", 0.25, 0.25, 0.25], ["Sb", "4b", 0.5, 0.5, 0.5], ["O", "24e", 0.2642, 0, 0]], "relaxed_in": "r²SCAN", "starting_structure": "a calculated one from the Open Quantum Materials Database"}, "values": {"bulk_modulus_GPa": 134, "shear_modulus_GPa": 66.1, "young_modulus_GPa": 170, "poisson_ratio": 0.29, "elastically_stable": true, "elastic_constants_GPa": {"C11": 217, "C12": 92.5, "C44": 68.7}, "density_g_per_cm3": 7.75, "hydrostatic_bulk_modulus_GPa": 134, "bulk_modulus_bounds_GPa": [134, 134], "shear_modulus_bounds_GPa": [66.1, 66.2], "universal_anisotropy_index": 0.01, "bulk_over_shear_modulus": 2.03, "young_moduli_along_x_y_z_GPa": [162, 162, 162], "linear_compressibilities_along_x_y_z_per_TPa": [2.49, 2.49, 2.49], "longitudinal_sound_speed_km_per_s": 5.35, "transverse_sound_speed_km_per_s": 2.92, "mean_sound_speed_km_per_s": 3.26, "debye_temperature_K": 394, "minimum_lattice_thermal_conductivity_W_per_m_K": 1.0}, "ground_state": {"method": "r²SCAN", "program": "dft", "energy_above_hull_meV_per_atom": 5, "magnetic_order": "none"}, "notes_on_the_results": {"notes": ["The remaining notes are on the crystal's structure and ground state.", "The crystal lies 5 meV per atom above another structure of this formula, one built by analogy with a form of Ba₂LaSbO₆, in space group R-3.", "In r²SCAN, a gap as narrow as this crystal's is often half the real one, or less."]}, "run_times": {"this_property": ["r²SCAN relaxation in a fixed cell for the elastic constants, 2 runs (10 atoms, 12×12×12 k-mesh, 5 steps): 68 to 70 s each on 16 vCPUs (AMD EPYC)."]}}